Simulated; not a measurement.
{"formula": "Sc2Mg3Au2Zn", "space_group": "P-4m2", "property": "Mössbauer parameters", "of": {"nucleus": "197Au"}, "method": {"name": "r²SCAN", "program": "dft", "known_error": "Those of linear gold(I) were 11 to 38% too small, and those of square-planar gold(III) up to 1.9 mm/s off, most of all where the measured one is near zero."}, "notes": ["Spin–orbit coupling is left out, which can move the gradients at and beside Au. In our tests it moved some heavy elements' by next to nothing, and Bi's in Bi₂Se₃ by over half.", "The line was fitted to shifts from −1.47 to +2.45 mm/s, so one outside that range may be further off."], "caution": "Some of these results are doubtful; see the notes after them.", "structure": {"cell": {"a": 4.69, "c": 6.752}, "sites": [["Sc", "2g", 0, 0.5, 0.2637], ["Mg", "1a", 0, 0, 0], ["Mg", "2g", 0, 0.5, 0.7426], ["Au", "1b", 0.5, 0.5, 0], ["Au", "1d", 0, 0, 0.5], ["Zn", "1c", 0.5, 0.5, 0.5]], "relaxed_in": "r²SCAN", "starting_structure": "a calculated one from the Open Quantum Materials Database"}, "values": {"sites": {"Au1": {"isomer_shift_mm_per_s": null, "quadrupole_splitting_mm_per_s": 0.83, "Vzz_1e21_V_per_m2": 7.85, "asymmetry": 0, "Vzz_axis": "along c"}, "Au2": {"isomer_shift_mm_per_s": null, "quadrupole_splitting_mm_per_s": -0.95, "Vzz_1e21_V_per_m2": -8.99, "asymmetry": 0, "Vzz_axis": "along c"}}}, "ground_state": {"method": "r²SCAN", "program": "dft", "energy_above_hull_meV_per_atom": 49, "magnetic_order": "none"}, "notes_on_the_results": {"notes": ["The parameters are for atoms at rest. Velocities are for the γ ray of 77.3 keV. The splitting has the sign of eQVzz, for the ground level's tabulated quadrupole moment Q of +547 mb (Stone, IAEA, INDC(NDS)-0833, 2021). A site's number counts its element's sites in the structure's order.", "At Au1 the isomer shift comes out as +4.60 mm/s.", "At Au1, a coarser mesh of k-points changes the quadrupole splitting by 0.06 mm/s.", "At Au2 the isomer shift comes out as +5.32 mm/s.", "By Löwdin's projections in the DFT code, Au1's d orbitals hold 9.68 electrons, and dxy + dx²−y² − (dxz + dyz)/2 − dz² is −0.01, with z along the axis of Vzz; Au2's d orbitals hold 9.66 electrons, and dxy + dx²−y² − (dxz + dyz)/2 − dz² is +0.01, with z along the axis of Vzz. These counts move charge from anions to cations, so they compare only between sites with like neighbours, and to about 0.03 electron. A positive imbalance makes Vzz more positive, but uneven p orbitals, which aren't counted, often outweigh it.", "The isomer shift is against a source in Pt, from the density at the nucleus by a straight line that is fitted to the measured shifts of 12 sites. It misses those by nearly a fifth of their range, so the shift isn't given as a value."]}, "run_times": {"this_property": ["r²SCAN single point with electric field gradients (8 atoms, 2,592 k-points): 76 s on 4 vCPUs (Intel Xeon).", "r²SCAN single point with electric field gradients on a coarser k-mesh as a check (8 atoms, 1,280 k-points): 66 s on 4 vCPUs (Intel Xeon).", "r²SCAN single point (8 atoms, 576 k-points): 29 s on 4 vCPUs (AMD EPYC).", "Together these used 11 vCPU-minutes."]}}